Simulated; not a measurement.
{"formula": "W2Ru5Ir", "space_group": "I4/mmm", "property": "Mössbauer parameters", "of": {"nucleus": "99Ru"}, "method": {"name": "r²SCAN", "program": "dft", "known_error": "In our tests its isomer shifts missed 11 measured ones by 0.06 mm/s on average, of a range of 1.9."}, "notes": ["The parameters are for atoms at rest. Velocities are for the γ ray of 89.4 keV. The coupling is eQVzz, for the excited level's tabulated quadrupole moment Q of +231 mb (Stone, IAEA, INDC(NDS)-0833, 2021). A site's number counts its element's sites in the structure's order.", "The isomer shift is against Ru metal, from the density at the nucleus by a straight line that is fitted to the measured shifts of 11 sites. Four of those are complex ions, which we calculated in salts of our own choice. We haven't compared this nucleus's calculated couplings with measured ones.", "Spin–orbit coupling is left out, which can move the gradients at and beside W and Ir. In our tests it moved some heavy elements' by next to nothing, and Bi's in Bi₂Se₃ by over half."], "caution": "The crystal's structure or ground state is in some doubt; see the notes after the results.", "values": {"sites": {"Ru1": {"isomer_shift_mm_per_s": 0.03, "quadrupole_coupling_mm_per_s": 0.06, "Vzz_1e21_V_per_m2": 0.84, "asymmetry": 0, "Vzz_axis": "along c"}, "Ru2": {"isomer_shift_mm_per_s": 0.0, "quadrupole_coupling_mm_per_s": 0.05, "Vzz_1e21_V_per_m2": 0.63, "asymmetry": 0.31, "Vzz_axis": "at 38° to its shortest bond (to Ir)"}}, "mean_isomer_shift_mm_per_s": 0.0}, "structure": {"cell": {"a": 5.431, "c": 7.667}, "sites": [["W", "4c", 0, 0.5, 0], ["Ru", "2a", 0, 0, 0], ["Ru", "8f", 0.25, 0.25, 0.25], ["Ir", "2b", 0, 0, 0.5]], "relaxed_in": "r²SCAN", "starting_structure": "a calculated one from the Alexandria database"}, "ground_state": {"method": "r²SCAN", "program": "dft", "energy_above_hull_meV_per_atom": 50, "magnetic_order": "none"}, "notes_on_the_results": {"notes": ["At Ru2, a coarser mesh of k-points changes the quadrupole coupling by 0.01 mm/s.", "By Löwdin's projections, Ru1's d orbitals hold 7.24 electrons, and dxy + dx²−y² − (dxz + dyz)/2 − dz² is +0.04, with z along the axis of Vzz; Ru2's d orbitals hold 7.25 electrons, and dxy + dx²−y² − (dxz + dyz)/2 − dz² is +0.05, with z along the axis of Vzz. These counts move charge from anions to cations, so they compare only between sites with like neighbours, and to about 0.03 electron. A positive imbalance makes Vzz more positive, but uneven p orbitals, which aren't counted, often outweigh it.", "The remaining notes are on the crystal's structure and ground state.", "Another structure of this formula, one from OQMD in space group Amm2, lies 50 meV per atom below the crystal."]}, "run_times": {"this_property": ["r²SCAN single point with electric field gradients (8 atoms, 15×15×15 k-mesh): 21 s on 16 vCPUs (Intel Xeon).", "r²SCAN single point with electric field gradients (8 atoms, 12×12×12 k-mesh): 18 s on 4 vCPUs (AMD EPYC).", "r²SCAN single point (8 atoms, 9×9×9 k-mesh): 12 s on 4 vCPUs (AMD EPYC).", "Together these used 7.6 vCPU-minutes."]}}